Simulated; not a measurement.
{"formula": "CaMgSn", "space_group": "Pnma", "property": "shifts of the vibrations at Γ with pressure", "method": {"name": "harmonic modes at Γ, from force constants by perturbation theory in r²SCAN, in cells with 2% less and more volume, with the shape and atoms relaxed", "program": "The DFT code, with our own scripts for the modes and their slopes", "known_error": "In our only test on a metal, Sb, the slope was nearly twice the measured one, while in 14 insulators without moments, half of 62 measured slopes, all under 10 cm⁻¹ per GPa, were met within 0.4."}, "notes": ["A Grüneisen parameter is −d ln ν/d ln V, and a slope is that times the frequency over the bulk modulus, both at zero pressure and 0 K.", "In our tests, two codes' Grüneisen parameters differed by up to 0.15 for lines above 170 cm⁻¹, and mostly by up to 0.4 for those from 90 to 150, and none under 90 was compared. For a line near 90 cm⁻¹ that pressure softens fast, they were −5.9 and −4.4.", "In our tests on 20 non-magnetic metals in r²SCAN, 1.5 times the k-points along each axis changed the highest line's Grüneisen parameter by 3% or less in 18, and by 10 and 14% in the other two.", "The k-points can move a metal's low modes far: in our tests a denser mesh raised one by half in one metal, and made a large imaginary one real in another.", "The values leave out spin–orbit coupling."], "caution": "Some of these results are doubtful; see the notes after them.", "values": {"highest_mode_slope_cm-1_per_GPa": 7.7, "highest_mode_gruneisen_parameter": 1.35, "least_gruneisen_parameter_of_modes_from_50_cm-1": 0.5, "modes": [{"frequency_cm-1": 67, "symmetry": "Ag", "allowed_in": "Raman", "gruneisen_parameter": 0.5, "slope_cm-1_per_GPa": 0.8, "kinetic_energy_and_motion": "Sn 82%"}, {"frequency_cm-1": 82, "symmetry": "Au", "allowed_in": "neither Raman nor infrared", "gruneisen_parameter": 1.4, "slope_cm-1_per_GPa": 2.6, "kinetic_energy_and_motion": "Sn 88%"}, {"frequency_cm-1": 85, "symmetry": "B3g", "allowed_in": "Raman", "gruneisen_parameter": 1.3, "slope_cm-1_per_GPa": 2.5, "kinetic_energy_and_motion": "Sn 90%"}, {"frequency_cm-1": 87, "symmetry": "B1u", "allowed_in": "infrared", "gruneisen_parameter": 1.0, "slope_cm-1_per_GPa": 2.0, "kinetic_energy_and_motion": "Sn 84%"}, {"frequency_cm-1": 88, "symmetry": "B1g", "allowed_in": "Raman", "gruneisen_parameter": 0.8, "slope_cm-1_per_GPa": 1.6, "kinetic_energy_and_motion": "Sn 90%"}, {"frequency_cm-1": 92, "symmetry": "Ag", "allowed_in": "Raman", "gruneisen_parameter": 1.0, "slope_cm-1_per_GPa": 2.0, "kinetic_energy_and_motion": "Sn 87%"}, {"frequency_cm-1": 101, "symmetry": "B2g", "allowed_in": "Raman", "gruneisen_parameter": 0.9, "slope_cm-1_per_GPa": 2.0, "kinetic_energy_and_motion": "Sn 94%"}, {"frequency_cm-1": 103, "symmetry": "B3u", "allowed_in": "infrared", "gruneisen_parameter": 1.1, "slope_cm-1_per_GPa": 2.5, "kinetic_energy_and_motion": "Sn 73%, Ca 20%"}, {"frequency_cm-1": 119, "symmetry": "B2g", "allowed_in": "Raman", "gruneisen_parameter": 1.2, "slope_cm-1_per_GPa": 3.4, "kinetic_energy_and_motion": "Sn 92%"}, {"frequency_cm-1": 134, "symmetry": "Au", "allowed_in": "neither Raman nor infrared", "gruneisen_parameter": 2.0, "slope_cm-1_per_GPa": 6.1, "kinetic_energy_and_motion": "Ca 97%"}, {"frequency_cm-1": 135, "symmetry": "B3u", "allowed_in": "infrared", "gruneisen_parameter": 1.7, "slope_cm-1_per_GPa": 5.3, "kinetic_energy_and_motion": "Ca 73%, Sn 20%"}, {"frequency_cm-1": 137, "symmetry": "Ag", "allowed_in": "Raman", "gruneisen_parameter": 1.8, "slope_cm-1_per_GPa": 5.4, "kinetic_energy_and_motion": "Ca 85%"}, {"frequency_cm-1": 138, "symmetry": "B1g", "allowed_in": "Raman", "gruneisen_parameter": 1.8, "slope_cm-1_per_GPa": 5.6, "kinetic_energy_and_motion": "Ca 86%"}, {"frequency_cm-1": 139, "symmetry": "B1u", "allowed_in": "infrared", "gruneisen_parameter": 1.7, "slope_cm-1_per_GPa": 5.4, "kinetic_energy_and_motion": "Ca 70%, Sn 28%"}, {"frequency_cm-1": 145, "symmetry": "B3g", "allowed_in": "Raman", "gruneisen_parameter": 1.8, "slope_cm-1_per_GPa": 5.9, "kinetic_energy_and_motion": "Ca 98%"}, {"frequency_cm-1": 145, "symmetry": "B3u", "allowed_in": "infrared", "gruneisen_parameter": 1.7, "slope_cm-1_per_GPa": 5.6, "kinetic_energy_and_motion": "Ca 63%, Sn 31%"}, {"frequency_cm-1": 148, "symmetry": "B2u", "allowed_in": "infrared", "gruneisen_parameter": 2.0, "slope_cm-1_per_GPa": 6.8, "kinetic_energy_and_motion": "Ca 75%, Sn 25%"}, {"frequency_cm-1": 149, "symmetry": "Ag", "allowed_in": "Raman", "gruneisen_parameter": 1.2, "slope_cm-1_per_GPa": 3.9, "kinetic_energy_and_motion": "Ca 68%, Mg 25%"}, {"frequency_cm-1": 152, "symmetry": "B2g", "allowed_in": "Raman", "gruneisen_parameter": 1.9, "slope_cm-1_per_GPa": 6.4, "kinetic_energy_and_motion": "Ca 81%"}, {"frequency_cm-1": 158, "symmetry": "B1u", "allowed_in": "infrared", "gruneisen_parameter": 1.6, "slope_cm-1_per_GPa": 5.9, "kinetic_energy_and_motion": "Mg 42%, Ca 42%, Sn 16%"}, {"frequency_cm-1": 165, "symmetry": "B2g", "allowed_in": "Raman", "gruneisen_parameter": 1.4, "slope_cm-1_per_GPa": 5.1, "kinetic_energy_and_motion": "Ca 87%"}, {"frequency_cm-1": 183, "symmetry": "B3u", "allowed_in": "infrared", "gruneisen_parameter": 1.72, "slope_cm-1_per_GPa": 7.1, "kinetic_energy_and_motion": "Mg 79%"}, {"frequency_cm-1": 195, "symmetry": "B2g", "allowed_in": "Raman", "gruneisen_parameter": 1.36, "slope_cm-1_per_GPa": 6.0, "kinetic_energy_and_motion": "Mg 92%"}, {"frequency_cm-1": 207, "symmetry": "Ag", "allowed_in": "Raman", "gruneisen_parameter": 1.43, "slope_cm-1_per_GPa": 6.7, "kinetic_energy_and_motion": "Mg 72%, Ca 26%"}, {"frequency_cm-1": 217, "symmetry": "Au", "allowed_in": "neither Raman nor infrared", "gruneisen_parameter": 1.67, "slope_cm-1_per_GPa": 8.2, "kinetic_energy_and_motion": "Mg 87%"}, {"frequency_cm-1": 224, "symmetry": "B1u", "allowed_in": "infrared", "gruneisen_parameter": 1.3, "slope_cm-1_per_GPa": 6.6, "kinetic_energy_and_motion": "Mg 53%, Ca 45%"}, {"frequency_cm-1": 225, "symmetry": "B2u", "allowed_in": "infrared", "gruneisen_parameter": 1.47, "slope_cm-1_per_GPa": 7.5, "kinetic_energy_and_motion": "Mg 87%"}, {"frequency_cm-1": 230, "symmetry": "Ag", "allowed_in": "Raman", "gruneisen_parameter": 1.69, "slope_cm-1_per_GPa": 8.8, "kinetic_energy_and_motion": "Mg 89%"}, {"frequency_cm-1": 233, "symmetry": "B1g", "allowed_in": "Raman", "gruneisen_parameter": 1.64, "slope_cm-1_per_GPa": 8.7, "kinetic_energy_and_motion": "Mg 84%"}, {"frequency_cm-1": 235, "symmetry": "B3g", "allowed_in": "Raman", "gruneisen_parameter": 1.37, "slope_cm-1_per_GPa": 7.3, "kinetic_energy_and_motion": "Mg 91%"}, {"frequency_cm-1": 241, "symmetry": "B3u", "allowed_in": "infrared", "gruneisen_parameter": 1.35, "slope_cm-1_per_GPa": 7.4, "kinetic_energy_and_motion": "Mg 88%"}, {"frequency_cm-1": 247, "symmetry": "B1u", "allowed_in": "infrared", "gruneisen_parameter": 1.3, "slope_cm-1_per_GPa": 7.3, "kinetic_energy_and_motion": "Mg 80%, Ca 15%"}, {"frequency_cm-1": 250, "symmetry": "B2g", "allowed_in": "Raman", "gruneisen_parameter": 1.35, "slope_cm-1_per_GPa": 7.7, "kinetic_energy_and_motion": "Mg 81%, Ca 19%"}], "bulk_modulus_GPa": 44, "percent_change_of_axes_for_1_percent_of_volume": {"a": 0.36, "b": 0.28, "c": 0.36}}, "structure": {"cell": {"a": 7.869, "b": 4.694, "c": 8.748}, "sites": [["Ca", "4c", 0.019, 0.25, 0.1837], ["Mg", "4c", 0.1435, 0.25, 0.5634], ["Sn", "4c", 0.2663, 0.25, 0.8848]], "relaxed_in": "r²SCAN", "starting_structure": "a measured one from the Crystallography Open Database"}, "ground_state": {"method": "r²SCAN", "program": "dft", "energy_above_hull_meV_per_atom": 0, "magnetic_order": "none"}, "notes_on_the_results": {"notes": ["If it's really a metal, free electrons largely hide the infrared lines.", "A separate calculation of its harmonic spectrum, by frozen waves, found no imaginary mode at its own wavevectors.", "The remaining notes are on the crystal's structure and ground state.", "Learned potentials relaxed some other structures of this formula and put them higher, and DFT didn't calculate them, so one may still be lower.", "The ground state's bands, in r²SCAN, touch or overlap only slightly, and that functional can close a real gap."]}, "run_times": {"this_property": ["r²SCAN relaxation in a fixed cell, 6 runs (12 atoms, 280 k-points): from 15 s (3 steps) to 20 s (4 steps) on 16 vCPUs (AMD EPYC), summing to 1.8 min.", "r²SCAN DFPT Γ-point phonons with their ground state, 3 runs (12 atoms, 280 k-points): 14 to 16 min each on 16 vCPUs, summing to 45 min.", "Together these used 12 vCPU-hours."]}}